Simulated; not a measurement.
{"formula": "C6H6N4O3Pb", "space_group": "P-1", "property": "point defect", "of": {"defect": "Pb vacancy"}, "method": {"name": "r²SCAN+rVV10 supercell at one k-point, searched from several starting structures in PBEsol, corrected for its size, and set against HSE06's band edges", "program": "VASP 6.6.1, with our DFT code for the band edges and the permittivity, and pydefect 0.10.1 for the correction"}, "notes": ["Charges from +2 to −2 were calculated, in a supercell of 120 atoms whose images lie 10.6 Å apart. There, at one mean-value k-point, away from Γ, VASP relaxed eight defect structures with PBEsol, and then, with r²SCAN+rVV10, the best at each charge that the defect held. A relaxation stops, often at its first step in the second functional, once it is predicted to gain under 4 meV more in the first or 8 meV in the second, and that gain is counted. One that runs out of steps may have up to 50 meV left. The size correction (after Kumagai and Oba) uses a static permittivity of 6.1 to 11.1 by axis.", "Two or more of the vacancy's holes can bond the anions around it in many ways, and the search began from few of those. In our tests on cations' vacancies a wider one lowered some states by over 1 eV, and changed the stable charges of 25 of 38, mostly by adding a positive one low in the gap. So at the charges that hold that many holes the energy may be too high, and a stable charge or a level may be missing or wrong. Whether a charge more positive than −1 is stable isn't known, since that turns on an energy that this method can't give.", "The remaining notes are on the crystal's structure and ground state.", "r²SCAN makes azides too stable beside N₂. So an azide can seem stable though the real one would release energy by giving off N₂.", "The gap in r²SCAN+rVV10 is typically 20 to 30% too narrow, by our tests."], "caution": "Some of these results are doubtful; see the notes after them.", "values": {"host_band_gap_eV": 3.6, "stable_charges": [-1, -2], "further_charges_may_be_stable": true, "transition_levels": [{"charges": "-1/-2", "above_valence_band_eV": null, "below_conduction_band_eV": null}], "formation_energy_with_fermi_level_at_valence_band_top_eV": {"-1": null, "-2": 7.4}, "formation_energy_with_fermi_level_in_mid_gap_eV": 3.8, "growth_for_these_energies": {"chemical_potentials_from_elements_at_0_K_eV": {"Pb": -0.17}, "in_equilibrium_with": ["the phases into which the crystal would decompose, in its place", "elemental C", "solid C₃H₆N₆", "solid Pb₂O(CO₃) from the Materials Project", "solid PbCO₃ from the Materials Project"]}, "opposite_growth": {"chemical_potentials_from_elements_at_0_K_eV": {"Pb": -0.04}, "in_equilibrium_with": ["the phases into which the crystal would decompose, in its place", "elemental C", "solid C₃H₆N₆", "solid Pb₂O(CO₃) from the Materials Project", "solid NH₄CH₂O₂N from the Materials Project", "solid NH₃ from the Materials Project"], "adds_to_formation_energy_eV": 0.13}}, "structure": {"cell": {"a": 6.864, "b": 7.92, "c": 8.559, "alpha": 87.19, "beta": 70.17, "gamma": 69.75}, "sites": [["Pb", "2i", 0.0627, 0.4114, 0.2236], ["C", "2i", 0.1636, 0.9075, 0.6363], ["C", "2i", 0.1626, 0.2216, 0.6051], ["C", "2i", 0.2291, 0.0339, 0.5339], ["C", "2i", 0.3257, 0.6893, 0.4183], ["C", "2i", 0.3478, 0.9822, 0.3655], ["C", "2i", 0.3972, 0.807, 0.3069], ["O", "2i", 0.0701, 0.2532, 0.7622], ["O", "2i", 0.1926, 0.343, 0.51], ["O", "2i", 0.2069, 0.1053, 0.017], ["N", "2i", 0.2088, 0.7389, 0.58], ["N", "2i", 0.21, 0.5351, 0.9174], ["N", "2i", 0.3157, 0.6284, 0.9093], ["N", "2i", 0.4226, 0.7165, 0.9025], ["H", "2i", 0.0662, 0.9442, 0.7672], ["H", "2i", 0.1612, 0.1453, 0.9207], ["H", "2i", 0.2842, 0.9754, -0.0049], ["H", "2i", 0.3615, 0.5504, 0.379], ["H", "2i", 0.4036, 0.0774, 0.283], ["H", "2i", 0.4917, 0.7609, 0.1775]], "relaxed_in": "r²SCAN+rVV10", "starting_structure": "a measured one from the Crystallography Open Database"}, "ground_state": {"method": "r²SCAN+rVV10", "program": "our DFT code", "energy_above_hull_meV_per_atom": 235, "magnetic_order": "none"}, "notes_on_the_results": {"notes": ["Aligned by the mean electrostatic potential, HSE06's valence-band top lies 0.43 eV below r²SCAN+rVV10's, and its conduction-band bottom 0.44 eV above r²SCAN+rVV10's, whose gap is 2.73 eV with the supercell's settings. These values leave out spin–orbit coupling, which hardly changes the ground state's gap. Unless it is said below, a deep level stays put while those edges move, so its depth changes by that edge's shift.", "The level (−1/−2) isn't settled: at a charge of −1, its hole might trap itself in so polar a crystal, and no distortion that would trap it was calculated. It isn't known whether the defect can turn positive.", "At a charge of −2, its 3 nearest N (at first 2.46 to 2.74 Å away) move by 0.1 to 0.4 Å outwards, its 4 nearest O (at first 2.49 to 2.85 Å away) move by up to 0.3 Å outwards, and its nearest C (at first 2.96 Å away) moves about 0.05 Å outwards.", "By these energies the crystal can't form from H₂, N₂ and O₂ at 1000 K and 1 bar (−0.71 eV for H, −1.03 eV for N and −1.10 eV for O), so, of the growths that its competing phases allow, the one that needs the least of those gases is taken, whether or not it is the best. These energies put the crystal 235 meV per atom above its competing phases of other formulas, so it is taken as level with them, which narrows the chemical potentials' range or fixes them.", "These further numbers aren't settled. With a calculated band mass of 2.8 free-electron masses, a hydrogen-like model would bind the hole at a charge of −1 by roughly 2.4 eV, though it doesn't hold for so tight an orbit.", "These numbers aren't settled, and are only for information. With the Fermi level at the valence-band top, the formation energy came out at 6.90 eV or less at a charge of 0 and 7.15 eV or less at −1. A bound isn't a run's energy, but that of the next charge with a weakly bound carrier added.", "No growth is in equilibrium with so unstable a crystal. Its own atoms' chemical potentials are on average 0.24 eV higher than those that are used, and one element's may be many times that, which would shift the formation energies, but not the levels.", "The size correction reaches 1.5 eV, so the energy at a charge of −2 is less sure. In such a compound of Pb, HSE06's gap may be too wide as well as too narrow, and the levels' depths err with it. The edges' error also passes into the formation energies of charged states, and of those with a shallow or localised carrier."], "on_the_method": {"known_error": "This sort of defect wasn't checked systematically, but donors' levels deeper than 0.1 eV were 0.4 eV from measured ones on average, and anion vacancies' 0.6 eV; formation energies were 0.5 eV off for Schottky and Frenkel pairs, nearly all in halides, and a like calculation of neutral oxygen vacancies was 0.8 eV off."}}, "run_times": {"this_property": ["Our DFT code, r²SCAN single point, 2 runs (40 atoms): 8 s (36 k-points) and 19 s (120 k-points) on 16 vCPUs (AMD EPYC).", "Our DFT code, r²SCAN single point with band energies, 4 runs (40 atoms): from 12 s (36 k-points, bands at 30 k-points) to 23 s (60 k-points, bands at 4 k-points) on 16 vCPUs (AMD EPYC), summing to 77 s.", "Our DFT code, HSE06 single point with band energies (40 atoms, 36 k-points, bands at 3 k-points): 2.5 min on 32 vCPUs (Intel Xeon).", "Our DFT code, r²SCAN DFPT Γ-point phonons, permittivity and Born charges with their ground state (40 atoms, 48 k-points, further k-points of its own for the field's response): 4.3 min on 16 vCPUs (Intel Xeon).", "pydefect, finite-size charge corrections, 7 runs: 2 to 3 s each on 4 vCPUs, summing to 15 s.", "Its runs, timed or not, include those on the perfect crystal, and any on an element, but not those behind its hull of competing phases."]}}